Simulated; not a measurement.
{"title": "Later ligand exchange, on amorphous SiO₂ with 4.1 OH per nm²: first BEt₃ binds at O–H and loses Et as C₂H₆; and in this step the grafted group loses Et as C₂H₆ to another O–H", "sort": "later ligand exchange", "process": "Steps of this sort occur in a precursor's half-cycle of atomic layer deposition. These molecules and this surface are one of many combinations that were calculated for comparison, and need not be a working process.", "equation": "O–H* + O–BEt₂* → (O)₂BEt* + C₂H₆", "notation": "A star marks what is bound to the surface. The atoms before a grafted atom count the surface's hydrogens that its ligands have taken, and it may be bonded to more. Et is ethyl.", "surface": "amorphous SiO₂ with 4.1 OH per nm², carrying the product of O–H* + BEt₃ → O–BEt₂* + C₂H₆. Its B atom is bonded to one O of the face's own", "molecules": ["BEt₃, triethylborane", "C₂H₆, ethane"], "series": [{"series": "on amorphous SiO₂ with 4.1 OH per nm²: first MEt₃ binds at O–H and loses Et as C₂H₆; and in this step the grafted group loses Et as C₂H₆ to another O–H", "what_changes": "the central atom M", "here": "B"}, {"series": "on amorphous SiO₂ with 4.1 OH per nm²: first BL₃ binds at O–H and loses L as HL; and in this step the grafted group loses L as HL to another O–H", "what_changes": "the ligand L", "here": "Et"}], "method": {"slab": "The slab was cut from a glass that the learned potential PET-MAD-S 1.6 quenched from the melt, and that r²SCAN+rVV10 relaxed to zero stress. Its lower part is held, and the cut bonds there are capped with H or OH. That potential chose which silanols to condense, and annealed the top, and r²SCAN+rVV10 then chose among several forms. This is one patch of 1.5 nm² of one glass, whose sites differ from each other and from other patches'. It has strained small rings, and hollows about 5 Å deep. The first exchange was kept to silanols with another Si's within 3.2 Å, so that a second is in reach. For this record DFT relaxed all but the 34 held atoms of the slab's 115 (BSi₂₉C₄H₂₁O₆₀), in a periodic cell of 12.05 by 12.04 Å at 91° (1.45 nm²) that is 27.5 Å high. Any DFT that went into making the slab beforehand, as for its lattice constants, was done in our DFT code, another plane-wave PAW code.", "dft": "Plane-wave PAW DFT in VASP 6.6.1, with a cutoff of 500 eV, the Γ point alone, Gaussian smearing of 0.01 eV and a dipole correction. Each gas is one molecule in a box, at the same cutoff. The PAW datasets are VASP's B_GW, C_GW_new, H_GW, O_GW_new and Si, whose projectors are applied in real space on slabs. Structures were converged on r²SCAN+rVV10's own forces, to 0.03 eV/Å unless a doubt says otherwise, by our optimiser, in which a learned potential only chooses the next point. Each energy is then a single point from a fresh start, with its total moment held at a whole number. Where a closed shell on a slab had orbitals that polarise easily, or a narrow gap, a start with opposed moments was tried too, and a triplet if that won, if the gap was narrow or, in r²SCAN+rVV10, if one atom had filled and empty levels close together. A molecule with a small gap was tried at other total moments. Other methods began from r²SCAN+rVV10's moments, and on a slab kept an open shell's total. The lowest state is given, and that search can miss a lower one. The values in HSE06-D3(BJ), rev-vdW-DF2 and RPBE are such single points on r²SCAN+rVV10's structures, and not those methods' own minima or saddles. RPBE has no dispersion term, so can put a state that dispersion binds, as it does a large adsorbed molecule, far too high. Short launches in RPBE start each run, seed its spins, and print the charges of r²SCAN+rVV10's orbitals, which they then hold still. Their energies and forces, of which VASP can warn, aren't used.", "search": "Paths were searched with the potential PET-MAD (PET-MAD-S 1.6, learned from r²SCAN without spin), with D3(BJ) added. From 10 choices of reacting atoms it relaxed 224 poses with the bonds half made, tried to climb from 32 of them to saddles, and drove the bonds from 20 other starts, and found 50 paths, repeats included. The choices were of these sorts: at an OH bonded to one Si, with that group's own hydrogen; at an OH bonded to one Si, with the proton of a neighbour, an OH bonded to one Si. A second learned potential made 192 further searches for saddles. 8 of the lowest paths were then tried in DFT. The record gives one that runs downhill from the gas if there is one, and otherwise the lowest, preferring those without side reactions. Each saddle has a negative curvature in DFT, and was followed down on both sides. A lower path, or another reaction altogether, may exist.", "clusters": "A value “on a cluster” is the slab's in HSE06-D3(BJ), plus the named method's less HSE06-D3(BJ)'s on C3H13BO2Si, which is cut from each structure around the reacting atoms, with H on its 5 cut bonds. A gas is its own cluster. Those runs are PySCF's, all-electron and scalar-relativistic (X2C), with density fitting and no counterpoise correction. The functionals are in x2c-TZVPPall with added diffuse functions, and the VV10 and rVV10 terms are evaluated on densities that were converged without them. CCSD(T) is on restricted Hartree–Fock orbitals in x2c-TZVPPall, with a frozen core, and without the empty natural orbitals that MP2 and HSE06 hardly fill. MP2 adds those orbitals and the step to x2c-QZVPPall with diffuse functions, without extrapolating. Whatever the cluster leaves out, such as most of a molecule's binding by dispersion, stays the hybrid's. As a test of the cut, the change from r²SCAN+rVV10 to HSE06-D3(BJ) in the barrier differs by 0.02 eV between cluster and slab, or 1% of that value. In six other cases, ωB97M-V's values on a cluster lay a mean 0.07 eV (6%) from its values on the whole slab in our DFT code, mostly binding more, and 0.19 eV (25%) for one adsorption.", "zero_point_terms": "They are harmonic, from the vibrations of 15 atoms at and around the reacting bonds, with all the others held. Each is for r²SCAN+rVV10's own states, and needn't suit a method whose value is between others. DFT's are from central differences of 0.03 Å, which soften the turning of an X–H, so that a free H₂'s or HF's reads up to about 200i cm⁻¹. "}, "known_errors": ["This sort of step missed our check against measurements. Against 4 measured apparent activation energies, of silanes with silica's OH and of water with Al–CH₃, with zero-point terms added, r²SCAN+rVV10 was off by 0.27 eV on average (31% of their mean size), and too low in 2. On the same structures the error was 0.26 eV (30%) in HSE06-D3(BJ), 0.28 eV (33%) in rev-vdW-DF2, 0.48 eV (56%) in RPBE. Of 5 differences over 0.3 eV between those cases, r²SCAN+rVV10 had the right sign in 3, and was off by 0.45 eV (55%) on average. One reference was measured in supercritical CO₂, and one is our slope through two measured rates. No barrier of a metal precursor, or on a nitride, was checked. As a rough test of energies, one molecule's ligand exchanges in r²SCAN+rVV10 released this share of a whole cycle's measured heat, which includes the film's condensation: 72% for Al₂O₃. These checks, and any counts of repeated searches, are from calculations in our DFT code, another code. On our DFT code's structures for 81 cases, VASP's barriers and energies differed from that code's by a mean 0.016 eV in r²SCAN+rVV10 (1.4% of their mean size), by 0.009 eV or less in HSE06-D3(BJ) and RPBE (under 1%), and by 0.031 eV in rev-vdW-DF2 (3%). In the 38 quickest of 64 cases that were repeated whole, r²SCAN+rVV10's values differed by a median 0.013 eV (1%). But three of those searches ended with another path or site, and had values up to fourfold, or 1.5 eV, apart.", "In 97 random steps of this kind, searched with one potential, a second search with twice the tries found a path more than 0.1 eV lower, or one with no barrier, in 16, where barriers averaged 0.9 eV. Three slower ones hadn't ended, and neither search can find a mechanism that wasn't among its routes.", "In our DFT code, a finer k-mesh moved barriers and reaction energies by under 0.01 eV on average (under 1%), and by 0.17 eV at most.", "Energies are electronic ones, extrapolated to no smearing, with no zero-point, thermal or entropy terms and no spin–orbit coupling. They hold for this slab and coverage, and the slab's size wasn't varied for this case."], "reacting_bonds": {"site_and_mechanism": "at an OH bonded to one Si, with that group's own hydrogen", "bonds_to_form": ["H97–C110", "B101–O96"], "bonds_to_break": ["O96–H97", "B101–C110"]}, "outcome": "One saddle was found on the path.", "values": [{"quantity": "barrier", "definition": "The energy of the saddle less that of the surface before the step. The path itself starts 0.18 eV above the latter, and no barrier between those two was calculated.", "eV": {"r²SCAN+rVV10": 1.45, "CCSD(T) on a cluster": 1.71, "HSE06-D3(BJ)": 1.58, "rev-vdW-DF2": 1.43, "RPBE": 1.61, "ωB97M-V on a cluster": 1.68}, "agreement": "The slab's 3 methods with dispersion span 0.15 eV, or 10% of r²SCAN+rVV10's value.", "zero_point_term_to_add_eV": {"r²SCAN+rVV10": -0.12}}, {"quantity": "reverse barrier", "definition": "The energy of the saddle less that of the path's end.", "eV": {"r²SCAN+rVV10": 2.59, "CCSD(T) on a cluster": 2.86, "HSE06-D3(BJ)": 2.67, "rev-vdW-DF2": 2.52, "RPBE": 2.72, "ωB97M-V on a cluster": 2.8}, "agreement": "The slab's 3 methods with dispersion span 0.15 eV, or 6% of r²SCAN+rVV10's value.", "zero_point_term_to_add_eV": {"r²SCAN+rVV10": -0.1}}, {"quantity": "reaction energy", "definition": "The energy of the products apart less that of the surface before the step. It's negative where the step releases energy. The surface after was relaxed from this path's end, and may not be in its lowest form.", "eV": {"r²SCAN+rVV10": -0.88, "CCSD(T) on a cluster": -0.89, "HSE06-D3(BJ)": -0.83, "rev-vdW-DF2": -0.85, "RPBE": -1.29, "ωB97M-V on a cluster": -0.86}, "agreement": "The slab's 3 methods with dispersion agree on the sign, and span 0.05 eV, or 6% of r²SCAN+rVV10's value. RPBE, without dispersion, has the same sign as r²SCAN+rVV10.", "zero_point_term_to_add_eV": {"r²SCAN+rVV10": -0.04}}, {"quantity": "reaction energy before anything leaves", "definition": "The energy of the path's end less that of the surface before the step.", "eV": {"r²SCAN+rVV10": -1.14, "CCSD(T) on a cluster": -1.15, "HSE06-D3(BJ)": -1.1, "rev-vdW-DF2": -1.09, "RPBE": -1.11, "ωB97M-V on a cluster": -1.12}, "agreement": "The slab's 3 methods with dispersion agree on the sign, and span 0.05 eV, or 4% of r²SCAN+rVV10's value. RPBE, without dispersion, has the same sign as r²SCAN+rVV10.", "zero_point_term_to_add_eV": {"r²SCAN+rVV10": -0.01}}, {"quantity": "desorption energy of what leaves", "definition": "The energy of the products apart less that of the path's end. It includes the surface's relaxation afterwards, and no barrier to it was searched for.", "eV": {"r²SCAN+rVV10": 0.26, "CCSD(T) on a cluster": 0.26, "HSE06-D3(BJ)": 0.27, "rev-vdW-DF2": 0.24, "RPBE": -0.18, "ωB97M-V on a cluster": 0.26}, "agreement": "The slab's 3 methods with dispersion agree on the sign, and span 0.03 eV, or 12% of r²SCAN+rVV10's value. RPBE, without dispersion, has the opposite sign to r²SCAN+rVV10.", "zero_point_term_to_add_eV": {"r²SCAN+rVV10": -0.03}}], "rate_constants": {"about": "log₁₀ of rates in s⁻¹ over one saddle at one site, by harmonic transition-state theory. Each takes its method's energies, and r²SCAN+rVV10's quantum vibrations of the atoms that the zero-point terms cover, with those under 50 cm⁻¹ raised to that. The spread is that of the methods with dispersion. It isn't the whole error, since tunnelling, other paths, anharmonic motion and the other atoms' entropy are left out. None is given where a barrier is too low for the theory, or from a molecule that the method binds by under 3kT. They haven't been checked against measurements, and aren't rates of growth or etching.", "tables": [{"of": "From the surface before the step over the saddle.", "rates": [{"celsius": 100, "log10_per_second": {"r²SCAN+rVV10": -5.3, "CCSD(T) on a cluster": -8.7, "HSE06-D3(BJ)": -6.9, "rev-vdW-DF2": -5.0, "RPBE": -7.4, "ωB97M-V on a cluster": -8.3}, "spread_in_decades": 3.7}, {"celsius": 200, "log10_per_second": {"r²SCAN+rVV10": -1.4, "CCSD(T) on a cluster": -4.1, "HSE06-D3(BJ)": -2.7, "rev-vdW-DF2": -1.2, "RPBE": -3.1, "ωB97M-V on a cluster": -3.8}, "spread_in_decades": 2.9}, {"celsius": 300, "log10_per_second": {"r²SCAN+rVV10": 1.1, "CCSD(T) on a cluster": -1.2, "HSE06-D3(BJ)": 0.0, "rev-vdW-DF2": 1.2, "RPBE": -0.3, "ωB97M-V on a cluster": -0.9}, "spread_in_decades": 2.4}, {"celsius": 400, "log10_per_second": {"r²SCAN+rVV10": 2.9, "CCSD(T) on a cluster": 0.9, "HSE06-D3(BJ)": 1.9, "rev-vdW-DF2": 3.0, "RPBE": 1.7, "ωB97M-V on a cluster": 1.2}, "spread_in_decades": 2.1}]}, {"of": "Backwards from the path's end over the saddle. The molecule can desorb instead, so this doesn't rank gases by how readily they react.", "rates": [{"celsius": 100, "log10_per_second": {"r²SCAN+rVV10": -21.9, "CCSD(T) on a cluster": -25.6, "HSE06-D3(BJ)": -23.0, "rev-vdW-DF2": -21.0, "RPBE": null, "ωB97M-V on a cluster": -24.7}, "spread_in_decades": 4.6}, {"celsius": 200, "log10_per_second": {"r²SCAN+rVV10": -14.9, "CCSD(T) on a cluster": -17.7, "HSE06-D3(BJ)": -15.8, "rev-vdW-DF2": -14.2, "RPBE": null, "ωB97M-V on a cluster": -17.1}, "spread_in_decades": 3.5}, {"celsius": 300, "log10_per_second": {"r²SCAN+rVV10": -10.3, "CCSD(T) on a cluster": -12.6, "HSE06-D3(BJ)": -11.0, "rev-vdW-DF2": -9.7, "RPBE": null, "ωB97M-V on a cluster": -12.1}, "spread_in_decades": 2.9}, {"celsius": 400, "log10_per_second": {"r²SCAN+rVV10": -7.0, "CCSD(T) on a cluster": -9.1, "HSE06-D3(BJ)": -7.7, "rev-vdW-DF2": -6.5, "RPBE": null, "ωB97M-V on a cluster": -8.6}, "spread_in_decades": 2.6}]}]}, "notes": ["A separate search over sites and conformers found no product of this equation alone that lies more than 0.05 eV below this path's.", "HSE06-D3(BJ)'s exact exchange is on VASP's coarser grid (PRECFOCK = Fast). "], "states": {"about": "All of these are r²SCAN+rVV10's, unless a key names another method. An atom's number is its place in the cell, and a bonded neighbour is any atom within about 1.3 times the sum of the covalent radii, which at a saddle can be a mere contact. Energies count from the surface before the step, with any arriving gas far away. An imaginary wavenumber is from DFT's curvature along a direction that the optimiser's model gave, so its size is roughly a lower limit. Stiff vibrations are the harmonic ones above 1300 cm⁻¹, of the atoms around the reacting bonds alone. A slab's gap and edges are those of the whole thin slab at its k-points, surface states and underside included, so they aren't the material's own. Where a molecule has no bound empty level, its LUMO is a state of its box. The dipole is the whole cell's, and is positive where its positive end is on top. Bader's charges are from VASP's smooth valence density, in basins that critic2 found, and in tests lay up to 0.23 e from those of our DFT code (about 6% of Si's, and 10% of H's). ", "in_order": [{"state": "the surface before the step", "is": "a minimum", "energy_eV": 0.0, "lengths_Å": {"H97–C110": 2.9, "B101–O96": 3.74, "O96–H97": 0.97, "B101–C110": 1.58}, "bonded_neighbours_Å": {"O96": "H97 0.97, Si72 1.63", "H97": "O96 0.97", "B101": "O100 1.38, C103 1.56, C110 1.58", "C110": "H115 1.10, H114 1.10, C109 1.54, B101 1.58"}, "bader_charges_e": {"O96": -1.49, "H97": 0.69, "B101": 2.11, "C110": -0.56}, "gap_eV": {"r²SCAN+rVV10": 5.64, "HSE06-D3(BJ)": 6.57}, "band_edges_from_the_vacuum_eV": {"r²SCAN+rVV10": {"highest_filled": -7.37, "lowest_empty": -1.73}, "HSE06-D3(BJ)": {"highest_filled": -8.1, "lowest_empty": -1.53}}, "dipole_e_Å": -0.36}, {"state": "the path's start", "is": "a minimum", "energy_eV": 0.18, "lengths_Å": {"H97–C110": 3.22, "B101–O96": 3.2, "O96–H97": 0.96, "B101–C110": 1.57}}, {"state": "the saddle", "is": "a saddle", "energy_eV": 1.45, "lengths_Å": {"H97–C110": 1.38, "B101–O96": 1.85, "O96–H97": 1.26, "B101–C110": 1.78}, "angles_deg": {"O96–H97–C110": 162, "B101–C110–H97": 54, "H97–O96–B101": 52, "C110–B101–O96": 92}, "imaginary_wavenumber_per_cm": 1170, "bonded_neighbours_Å": {"O96": "Si72 1.64, B101 1.85", "H97": "C110 1.38, B101 1.47", "B101": "O100 1.37, O96 1.85, H97 1.47, C103 1.57, C110 1.78", "C110": "H115 1.10, H114 1.10, H97 1.38, C109 1.53, B101 1.78"}, "bader_charges_e": {"O96": -1.45, "H97": 0.42, "B101": 2.14, "C110": -0.52}, "gap_eV": {"r²SCAN+rVV10": 5.68, "HSE06-D3(BJ)": 6.57}, "dipole_e_Å": -0.1}, {"state": "the path's end", "is": "a minimum", "energy_eV": -1.14, "lengths_Å": {"H97–C110": 1.09, "B101–O96": 1.39, "O96–H97": 3.06, "B101–C110": 3.87}, "bonded_neighbours_Å": {"O96": "B101 1.39, Si72 1.65", "H97": "C110 1.09", "B101": "O100 1.37, O96 1.39, C103 1.56", "C110": "H114 1.09, H115 1.09, H97 1.09, C109 1.52"}, "bader_charges_e": {"O96": -1.61, "H97": 0.0, "B101": 2.24, "C110": 0.0}, "gap_eV": {"r²SCAN+rVV10": 6.38, "HSE06-D3(BJ)": 7.42}, "dipole_e_Å": -0.44}, {"state": "the surface after the step", "is": "a minimum", "lengths_Å": {"B101–O96": 1.39}, "stiff_vibrations_per_cm": [1345, 1427, 3011, 3044], "bonded_neighbours_Å": {"O96": "B101 1.39, Si72 1.65", "B101": "O100 1.37, O96 1.39, C103 1.56"}, "bader_charges_e": {"O96": -1.61, "B101": 2.23}, "gap_eV": {"r²SCAN+rVV10": 6.36, "HSE06-D3(BJ)": 7.41}, "band_edges_from_the_vacuum_eV": {"r²SCAN+rVV10": {"highest_filled": -8.21, "lowest_empty": -1.85}, "HSE06-D3(BJ)": {"highest_filled": -9.07, "lowest_empty": -1.66}}, "dipole_e_Å": -0.47}, {"state": "the leaving gas", "is": "a molecule of C₂H₆", "lengths_Å": {"H97–C110": 1.09}, "bonded_neighbours_Å": {"H97": "C110 1.09", "C110": "H97 1.09, H114 1.09, H115 1.09, C109 1.52"}, "bader_charges_e": {"H97": -0.01, "C110": 0.11}, "homo_lumo_gap_eV": {"r²SCAN+rVV10": 8.34, "HSE06-D3(BJ)": 8.75}}]}, "structures": {"about": "Positions in Å of the reacting groups and the atoms that hold them, with the vacuum along +z. The slab is periodic in its plane, so two bonded atoms may be printed a cell apart. The minima and saddles are r²SCAN+rVV10's.", "the path's start": "Si72 8.19 6.61 14.73; O96 8.05 5.35 15.78; H97 7.61 5.65 16.59; O100 11.27 5.42 15.94; B101 10.90 5.03 17.20; C103 11.17 3.52 17.56; C109 10.01 7.46 18.02; C110 10.32 5.99 18.30; H111 10.87 7.97 17.58; H112 9.17 7.58 17.33; H113 9.75 7.99 18.94; H114 9.44 5.48 18.74; H115 11.06 5.92 19.12", "the saddle": "Si72 8.27 6.54 14.72; O96 8.50 5.27 15.73; H97 8.79 5.71 16.88; O100 11.09 5.54 15.93; B101 10.07 5.01 16.67; C103 10.14 3.50 17.10; C109 9.60 7.56 17.94; C110 9.51 6.04 18.01; H111 10.52 7.88 17.45; H112 8.75 7.99 17.40; H113 9.60 7.98 18.95; H114 8.65 5.69 18.59; H115 10.37 5.64 18.57", "the path's end": "Si72 8.31 6.47 14.69; O96 8.66 5.13 15.59; H97 9.03 7.50 17.50; O100 11.02 5.43 15.77; B101 9.88 4.79 16.16; C103 9.97 3.68 17.26; C109 9.59 9.58 17.24; C110 9.72 8.23 17.93; H111 9.87 9.51 16.18; H112 8.57 9.96 17.29; H113 10.25 10.33 17.70; H114 9.49 8.30 19.00; H115 10.74 7.83 17.84"}, "run_times": ["search for the lowest product with the learned potential PET-MAD and D3(BJ), 2 runs (115 to 123 atoms): 442 to 536 s each on 16 vCPUs (Intel Xeon).", "first guesses at the step's saddles with the learned potential PET-MAD and D3(BJ), 2 runs (115 to 123 atoms): 540 to 667 s each on 16 vCPUs (AMD EPYC).", "relaxations with a learned potential, and not DFT, 2 runs (107 to 115 atoms): 11 to 45 s each on one shared H100.", "checks of the proposed structures with the learned potential PET-MAD and D3(BJ), 3 runs (115 to 123 atoms): 45 to 165 s each on 8 vCPUs (AMD EPYC, Intel Xeon).", "search for the step's paths with the learned potential PET-MAD and D3(BJ) (115 atoms): 2,977 s on 16 vCPUs (AMD EPYC).", "searches for saddles and their ends with a learned potential, and not DFT, 3 runs (115 atoms): 45 to 207 s each on one shared H100.", "single points of a molecule or a capped cluster in HSE06-D3(BJ), ωB97M-V, r²SCAN+rVV10, in a triple-zeta basis, in PySCF, 5 runs (8 to 20 atoms): 23 to 123 s each on 8 vCPUs (AMD EPYC).", "CCSD(T) of a molecule or a capped cluster in a triple-zeta basis, with MP2 in a quadruple-zeta one, in PySCF, 3 runs (20 atoms): 212 to 521 s each on 16 vCPUs (AMD EPYC).", "CCSD(T) of a molecule or a capped cluster in a triple-zeta basis, with MP2 in a quadruple-zeta one, in PySCF, 2 runs (8 to 12 atoms): 15 to 51 s each on 8 vCPUs (AMD EPYC)."]}